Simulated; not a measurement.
{"formula": "Sb3O4F", "space_group": "P2_1/c", "property": "Seebeck coefficient against doping and temperature", "of": {"carriers": "electrons"}, "method": {"name": "Boltzmann equation at a constant relaxation time, on r²SCAN's bands with spin–orbit coupling", "program": "The DFT code and BoltzTraP2 26.3.1", "known_error": "In our only tests with gaps over 1 eV in r²SCAN, on three oxides and TiCoSb, whose gaps reach 2.2 eV, it fell short of all 14 measured coefficients, typically by a third. Our checks add no k-points between the lines that a note describes, so a value can occasionally be off by several times what they show, above all where many bands cross near an edge, as in a supercell."}, "notes": ["Each mass is that of one parabolic band with as many electrons and the same conductivity or Seebeck coefficient.", "The values without an axis are for grains of all orientations side by side. In so low a symmetry the axes are the conductivity's principal ones, which are found anew at each doping and temperature.", "While one sign of carrier conducts, the coefficient depends on how the relaxation time changes with energy, and not on its length. The second set of values has scattering in proportion to the density of states, which in doped crystals missed measurements by more, nearly always falling short, and sometimes had the wrong sign.", "Doping only moves the Fermi level in the static crystal's bands, which is crude at 10²¹ per cm³. Phonon drag and polarons are left out, and whether the crystal can be so doped or so heated isn't calculated.", "The remaining notes are on the crystal's structure and ground state.", "The gap in r²SCAN is typically 20 to 30% too narrow, by our tests."], "caution": "Some of these results are doubtful; see the notes after them.", "values": {"net_doping_per_cm3": [1e+18, 1e+19, 1e+20, 1e+21], "seebeck_coefficient_microvolt_per_K": {"300 K": [-591, -393, -198, -53], "600 K": [-666, -467, -271, -106], "900 K": [-719, -521, -324, -148]}, "seebeck_coefficient_with_scattering_by_density_of_states_microvolt_per_K": {"300 K": [-575, -378, -186, -2], "600 K": [-632, -434, -235, -37], "900 K": [-665, -467, -268, -75]}, "seebeck_coefficient_by_axis_microvolt_per_K": {"best conducting": {"300 K": [-592, -394, -198, -48], "600 K": [-661, -463, -266, -97], "900 K": [-710, -512, -315, -136]}, "second": {"300 K": [-593, -394, -199, -53], "600 K": [-669, -470, -274, -110], "900 K": [-725, -526, -330, -155]}, "third": {"300 K": [-574, -377, -191, -80], "600 K": [-682, -484, -292, -137], "900 K": [-748, -550, -355, -175]}}, "conductivity_over_relaxation_time_1e18_per_ohm_m_s": {"300 K": [0.016, 0.16, 1.6, 16], "600 K": [0.016, 0.16, 1.6, 14], "900 K": [0.014, 0.14, 1.4, 13]}, "conductivity_over_relaxation_time_by_axis_1e18_per_ohm_m_s": {"best conducting": {"300 K": [0.024, 0.24, 2.4, 23], "600 K": [0.024, 0.24, 2.4, 21], "900 K": [0.021, 0.21, 2.1, 18]}, "second": {"300 K": [0.02, 0.2, 2.0, 21], "600 K": [0.02, 0.2, 2.0, 19], "900 K": [0.019, 0.19, 1.9, 18]}, "third": {"300 K": [0.0028, 0.027, 0.26, 3.3], "600 K": [0.0028, 0.028, 0.28, 3.1], "900 K": [0.0029, 0.029, 0.29, 3.0]}}, "fermi_level_above_the_conduction_band_bottom_eV": {"300 K": [-0.12, -0.06, 0.01, 0.19], "600 K": [-0.28, -0.16, -0.03, 0.16], "900 K": [-0.47, -0.29, -0.1, 0.13]}, "conductivity_mass_in_electron_masses": {"300 K": [1.8, 1.8, 1.8, 1.8], "600 K": [1.8, 1.8, 1.8, 2.0], "900 K": [1.9, 1.9, 2.0, 2.2]}, "seebeck_mass_in_electron_masses": {"300 K": [2.1, 2.1, 2.0, 1.8], "600 K": [1.9, 1.9, 1.9, 1.9], "900 K": [1.9, 1.9, 1.9, 2.0]}, "highest_power_factor_over_relaxation_time_1e10_W_per_m_K2_s": {"300 K": 6.5, "600 K": 16, "900 K": 28}, "doping_at_that_power_factor_per_cm3": {"300 K": 2e+20, "600 K": 8e+20, "900 K": 1e+21}, "seebeck_coefficient_at_that_power_factor_microvolt_per_K": {"300 K": -157, "600 K": -117, "900 K": -148}, "gap_of_these_bands_eV": 3.3}, "structure": {"cell": {"a": 5.657, "b": 4.788, "c": 20.553, "beta": 94.27}, "sites": [["Sb", "4e", 0.1825, 0.0715, 0.0811], ["Sb", "4e", 0.2092, 0.0587, 0.7348], ["Sb", "4e", 0.3102, 0.5186, 0.9282], ["O", "4e", 0.1045, 0.1231, 0.6423], ["O", "4e", 0.0937, 0.6689, 0.7301], ["O", "4e", 0.1173, 0.6968, 0.4689], ["O", "4e", 0.3775, 0.1685, 0.5297], ["F", "4e", 0.3972, 0.6819, 0.3613]], "relaxed_in": "r²SCAN", "starting_structure": "a calculated one from the Materials Cloud three-dimensional crystals database, as copied in the data set Massive Atomic Diversity"}, "ground_state": {"method": "r²SCAN", "program": "dft", "energy_above_hull_meV_per_atom": 0, "magnetic_order": "none"}, "notes_on_the_results": {"notes": ["The bands have a gap of 3.30 eV, against a gap of 3.33 eV without spin–orbit coupling.", "The sums count the calculated bands' states within 1.2 eV of the band edges, with BoltzTraP2's limit on the Fermi function's argument (fd._FD_XMAX) set to 60. For the second set, our script finds the mean squared velocity at each energy in bins of 0.005 meV, on up to eight randomly shifted k-meshes.", "BoltzTraP2 interpolated the bands from 814 k-points that symmetry leaves distinct, and misses further points near the edges by about 1 meV. The crystal's lattice planes lie up to 20.5 Å apart, so each k-point near a band edge was put on a line of 16 across the zone, at right angles to those planes. As a check, the sums were repeated with lines of half as many, and with a Fourier series that is smoother from one line to the next, each time with other random shifts. That changes the given tables of Seebeck coefficients and conductivities by 3% or less, with a coefficient's size taken as at least 86 μV/K and at most 500.", "The highest power factor is sought among the dopings of 10¹⁷ to 10²¹ per cm³ that give the coefficient the carriers' own sign, and leave the Fermi level within 0.5 eV of the gap. At 900 K it is still rising at one of those limits."]}, "run_times": {"this_property": ["r²SCAN+SOC single point with band energies, 3 runs (32 atoms, 16 k-points): from 18 s (bands at 17 k-points) to 2.2 min (bands at 67 k-points) on 16 vCPUs, summing to 3.8 min.", "r²SCAN+SOC single point with band energies, 6 runs (32 atoms, 16 k-points): from 1.9 min to 5.5 min (both of those: bands at 121 k-points) on 16 vCPUs (Intel Xeon), summing to 19 min.", "BoltzTraP2, band interpolation and Boltzmann transport, 3 runs (32 atoms, 19 bands): from 23 s (414 irreducible k-points) to 86 s (814 irreducible k-points) on 4 vCPUs (Intel Xeon), summing to 3.0 min.", "Together these used 6.3 vCPU-hours."]}}